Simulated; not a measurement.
{"formula": "CaLa2MoO6", "space_group": "P2_1/c", "property": "relaxed structure and formation energy", "method": {"name": "r²SCAN+U (U = 2.7 eV on Mo)", "program": "our DFT code", "known_error": "On oxides and halides with a U in our tests, it missed measured formation enthalpies by 0.03 eV per atom and volumes by 1% on average. Its competing phases and elements may have used one too. Put on one zero, their energies agreed within 0.13 meV per atom in nine of ten, but about one magnetic run in fifty ended in another state."}, "notes": ["A learned potential took the relaxation's first steps, and DFT finished it. No distortion of lower symmetry was looked for, except any that an order of spins or orbitals brings, so the crystal may be unstable against one.", "The hull is built from a list of measured and predicted phases of these elements, in the same method. Most of those were relaxed by a learned potential and then loosely by DFT, which in a few left the potential's cell as it was.", "The energies of the metals with a U, and of O₂, F₂ and Cl₂, each have a shift that is fitted to measured formation enthalpies.", "A label such as O1 counts that element's sites, in the structure's order.", "The formation energy is relative to fcc Ca, double hcp La, Mo's fitted energy and O₂'s fitted energy.", "In r²SCAN+U, our DFT code puts Mo₂O₃, of which our lists have no measured sample, 0.2 eV per Mo below a mixture of Mo and MoO₂, with the metal at its fitted energy. VASP, whose U acts on other orbitals, puts it 0.1 eV above. So the energy of a reaction in which trivalent Mo changes its valence is unsure by a few tenths of an eV per Mo, which can bear on the energy above the hull. The U also works against Mo–Mo bonds, and removes the pairs of MoO₂'s measured structure.", "Its gap is called direct or indirect in the zone of the magnetic cell, which is twice as large as the crystal's primitive cell and folds its bands.", "The gap in r²SCAN+U may be too narrow, but a U on Mo or W can also open a gap in a crystal that is really a metal.", "r²SCAN+U can choose the wrong magnetic order, or give one to a crystal that really has none."], "caution": "Some of these results are doubtful; see the notes after them.", "values": {"formation_energy_eV_per_atom": -3.223, "energy_above_hull_meV_per_atom": 1, "band_gap_eV": 1.68, "gap_is_direct": false, "least_direct_gap_eV": 1.69, "density_g_per_cm3": 6.03, "volume_Å3_per_atom": 14.05, "magnetic_order": "antiferromagnetic", "kind_of_order_is_decided_in_this_method": true, "net_moment_μB_per_formula_unit": 0.0, "dimensions_of_bonding": 3, "is_polar": false, "nearest_neighbours_Å": {"Mo–O": 2.03, "Ca–O": 2.26, "La–O": 2.37}, "neighbours": {"Ca": "6 O (2 at 2.26, 2 at 2.30 and 2 at 2.32 Å) [CaO₆ octahedron]", "La": "8 O at 2.37 to 3.00 Å [1 more O at 3.49 Å]", "Mo": "6 O (2 at 2.03, 2 at 2.04 and 2 at 2.09 Å) [MoO₆ octahedron]", "O1": "1 Mo at 2.03 Å, 1 Ca at 2.30 Å and 2 La at 2.40 and 2.52 Å", "O2": "1 Mo at 2.09 Å, 1 Ca at 2.26 Å and 3 La (1 at 2.37, 1 at 2.73 and 1 at 2.91 Å)", "O3": "1 Mo at 2.04 Å, 1 Ca at 2.32 Å and 3 La (1 at 2.42, 1 at 2.68 and 1 at 3.00 Å)"}, "shortest_distances_of_other_pairs_Å": {"Ca–La": 3.34, "La–Mo": 3.37}, "lowest_mixture_of_other_formulas": [{"formula": "La5Mo2O12", "space_group": "C2", "share_of_atoms": 0.633, "formation_energy_eV_per_atom": -3.273, "structure_is_by_analogy": true}, {"formula": "CaO", "space_group": "Fm-3m", "share_of_atoms": 0.2, "formation_energy_eV_per_atom": -3.293, "structure_is_from": "the Materials Project"}, {"formula": "LaMoO3", "space_group": "Pnma", "share_of_atoms": 0.167, "formation_energy_eV_per_atom": -2.956, "structure_is_by_analogy": true}], "energy_above_that_mixture_meV_per_atom": 1}, "structure": {"cell": {"a": 5.756, "b": 5.966, "c": 10.032, "beta": 125.34}, "sites": [["Ca", "2a", 0, 0, 0], ["La", "4e", 0.2649, 0.0548, 0.7468], ["Mo", "2d", 0.5, 0, 0.5], ["O", "4e", 0.1531, 0.044, 0.2675], ["O", "4e", 0.2628, 0.6866, 0.0585], ["O", "4e", 0.386, 0.2179, 0.0636]], "relaxed_in": "r²SCAN+U (U = 2.7 eV on Mo)", "before_relaxation": {"source": "a calculated one from the Alexandria database", "space_group": "P2_1/c", "cell": {"a": 5.753, "b": 5.986, "c": 10.192, "beta": 124.28}, "sites": [["Ca", "2a", 0, 0, 0], ["La", "4e", 0.2587, 0.0544, 0.747], ["Mo", "2d", 0.5, 0, 0.5], ["O", "4e", 0.1406, 0.0569, 0.2619], ["O", "4e", 0.264, 0.6796, 0.0558], ["O", "4e", 0.393, 0.2132, 0.0677]]}}, "notes_on_the_results": {"notes": ["Through its 6 O, Ca shares faces with 2 La, edges with 4 La, and corners with 2 La and 6 Mo. Through its 8 O, La shares faces with 1 Ca and 1 Mo, edges with 2 Ca, 4 La and 2 Mo, and corners with 1 Ca, 6 La and 1 Mo. Through its 6 O, Mo shares faces with 2 La, edges with 4 La, and corners with 6 Ca and 2 La.", "Another structure of this formula, one from the Materials Project in space group P-1, lies 26 meV per atom above the crystal.", "Occupations of the d shells' natural orbitals, out of 1 for each spin, with U = 2.7 eV on Mo: Mo, majority 0.98, 0.97, 0.37, 0.34, 0.26 and minority 0.33, 0.32, 0.20, 0.17, 0.16.", "The electrons with a U may settle in several states, and this is the lowest that a search found in this cell."]}, "run_times": {"relaxation_and_ground_state": ["The learned potential PET-MAD, first guess at the structure, which DFT may not use (20 atoms): 12 s on 4 vCPUs (Intel Xeon).", "Our DFT code, r²SCAN+U single point, 6 runs (20 atoms): from 14 s (36 k-points, light settings) to 61 s (36 k-points, spin-polarised) on 4 vCPUs, summing to 3.3 min.", "Our DFT code, r²SCAN+U single point, 13 runs (spin-polarised): from 11 s (20 atoms, 36 k-points, light settings) to 2.0 min (40 atoms, 80 k-points) on 16 vCPUs, summing to 8.0 min.", "Our DFT code, r²SCAN+U search for the lowest filling of the orbitals, 2 runs (spin-polarised, light settings): 85 s (40 atoms, 4 k-points) and 4.2 min (20 atoms, 12 k-points) on 4 vCPUs.", "Our DFT code, r²SCAN+U relaxation (20 atoms, 36 k-points, spin-polarised, 14 steps): 36 s on 16 vCPUs (AMD EPYC).", "Our DFT code, r²SCAN+U single point with band energies, 2 runs (40 atoms, 80 k-points, spin-polarised): 2.2 min (bands at 40 k-points) and 2.3 min (bands at 76 k-points) on 16 vCPUs (AMD EPYC).", "Together these used 4.1 vCPU-hours."]}}